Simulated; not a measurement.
{"formula": "CsAlP2SeS6", "space_group": "C2", "property": "electric field gradients and quadrupole couplings", "method": {"name": "r²SCAN+rVV10", "program": "dft", "known_error": "In our tests on 74 crystals, 83 quadrupole couplings of various elements lay typically 10% from the measured ones, and within 25% four times in five, though small ones can be far off."}, "notes": ["The gradients are for atoms at rest. Vzz is the tensor's principal value of largest size. A coupling is the size of eQVzz/h, for the isotope's tabulated quadrupole moment Q (Stone, IAEA, INDC(NDS)-0833, 2021). A site's number counts its element's sites in the structure's order.", "The remaining notes are on the crystal's structure and ground state.", "The gap in r²SCAN+rVV10 is typically 20 to 30% too narrow, by our tests."], "values": {"sites": {"Cs": {"Vzz_1e21_V_per_m2": 6.52, "asymmetry": 0.72, "isotope": "133Cs", "quadrupole_coupling_size_MHz": 0.541, "highest_NQR_line_MHz": 0.11}, "Al": {"Vzz_1e21_V_per_m2": -0.6, "asymmetry": 0.31, "Vzz_axis": "at 28° to its shortest bond (to S)", "isotope": "27Al", "quadrupole_coupling_size_MHz": 2.14, "highest_NQR_line_MHz": 0.629}, "P": {"Vzz_1e21_V_per_m2": 2.25, "asymmetry": 0.27}, "Se": {"Vzz_1e21_V_per_m2": -48.7, "asymmetry": 0.44}, "S1": {"Vzz_1e21_V_per_m2": 18.8, "asymmetry": 0.4, "isotope": "33S", "quadrupole_coupling_size_MHz": 31.5, "highest_NQR_line_MHz": 16.2}, "S2": {"Vzz_1e21_V_per_m2": 18.2, "asymmetry": 0.4, "isotope": "33S", "quadrupole_coupling_size_MHz": 30.6, "highest_NQR_line_MHz": 15.7}, "S3": {"Vzz_1e21_V_per_m2": 18.5, "asymmetry": 0.39, "isotope": "33S", "quadrupole_coupling_size_MHz": 31.1, "highest_NQR_line_MHz": 16.0}}}, "structure": {"cell": {"a": 8.739, "b": 9.493, "c": 6.872, "beta": 96.87}, "sites": [["Cs", "2a", 0, 0, 0], ["Al", "2b", 0, 0.6027, 0.5], ["P", "4c", 0.2052, 0.2526, 0.5755], ["Se", "2b", 0, 0.1043, 0.5], ["S", "4c", 0.1402, 0.4276, 0.7115], ["S", "4c", 0.1554, 0.6315, 0.2344], ["S", "4c", 0.1803, 0.7755, 0.6613]], "relaxed_in": "r²SCAN+rVV10", "starting_structure": "a calculated one from the Open Quantum Materials Database"}, "ground_state": {"method": "r²SCAN+rVV10", "program": "dft", "energy_above_hull_meV_per_atom": 0, "magnetic_order": "none"}, "notes_on_the_results": {"notes": ["By Löwdin's projections, Al's p orbital along the axis of Vzz holds 0.57 electrons, and the two across it 0.56 each on average. These counts move charge from anions to cations, so they compare only between sites with like neighbours, and to about 0.03 electron. In our tests an imbalance of under 0.2 electron followed the gradient poorly."]}, "run_times": {"this_property": ["r²SCAN+rVV10 single point with electric field gradients (11 atoms, 150 k-points): 8 s on 16 vCPUs (AMD EPYC).", "r²SCAN+rVV10 single point (11 atoms, 150 k-points): 8 s on 16 vCPUs (AMD EPYC).", "Together these used 4.3 vCPU-minutes."]}}